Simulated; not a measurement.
{"formula": "V2FeSi2", "space_group": "C2/m", "property": "magnetic ground state among collinear orders", "method": {"name": "r²SCAN", "program": "dft", "known_error": "On metals of V to Ni other than oxides and halides in our tests, it told rightly whether a magnet has a net moment or is an antiferromagnet in 82 of 96, made strong magnets' net moments 14% too large on average, and gave moments to 13 of 22 that have no magnetic order. Its competing phases and elements may have used any of our builds. Put on one zero, their energies agreed within 0.13 meV per atom in nine of ten, but about one magnetic run in fifty ended in another state."}, "notes": ["The moments are spins alone, and a site's is that within a sphere whose radius is about 0.4 of its atom's shortest bond.", "A label such as V1 counts that element's sites, in the structure's order.", "r²SCAN puts the magnetic metals Cr, Fe and Co too low in energy beside many of their compounds, so one that has been made can seem unstable, most of all where that element is among its competing phases.", "Plain r²SCAN's moments in the antiferromagnetic metals that we tested were about right where the measured ones are large, but 1 to 2 μB too high where those are about 2 μB or less. Plain r²SCAN also gives moments, small or large, to many metals that have no magnetic order."], "caution": "Some of these results are doubtful; see the notes after them.", "values": {"magnetic_order": "antiferromagnetic", "kind_of_order_is_decided_in_this_method": true, "net_moment_μB_per_formula_unit": 0.0, "site_moments_μB": {"V1": [0.91, -0.91], "V2": [1.16, -1.16], "Fe": [0.76, -0.76], "Si2": [0.04, -0.04]}, "list_of_orders": [{"order": "the ground state's order (spins opposed in all of the Fe–V1 pairs at 2.61 Å, none at 2.74 Å, all of the Fe–V2 pairs at 2.87 Å and none of the V2–V2 pairs at 2.91 Å)", "energy_meV_per_magnetic_atom": -22}, {"order": "spins opposed in half of the Fe–V1 pairs at 2.61 Å, none at 2.74 Å, half of the Fe–V2 pairs at 2.87 Å and all of the V2–V2 pairs at 2.91 Å (0.5 μB on Fe)", "energy_meV_per_magnetic_atom": -6.5}, {"order": "spins opposed in all of the Fe–V1 pairs at 2.61 Å, none at 2.74 Å, all of the Fe–V2 pairs at 2.87 Å and all of the V2–V2 pairs at 2.91 Å (0.6 to 0.9 μB on V and 0.5 μB on Fe)", "energy_meV_per_magnetic_atom": -5.3}, {"order": "spins opposed in none of the Fe–V1 pairs at 2.61 Å, none at 2.74 Å, all of the Fe–V2 pairs at 2.87 Å and none of the V2–V2 pairs at 2.91 Å (0.5 μB on V and 0.2 μB on Fe)", "energy_meV_per_magnetic_atom": 0}]}, "structure": {"cell": {"a": 9.199, "b": 3.664, "c": 8.591, "beta": 117.56}, "sites": [["V", "4i", 0, 0, 0.1694], ["V", "4i", 0.1834, 0, 0.594], ["Fe", "4i", 0.2821, 0, 0.1282], ["Si", "4i", 0.3561, 0, 0.9161], ["Si", "4i", 0.4764, 0, 0.6235]], "relaxed_in": "r²SCAN", "starting_structure": "a calculated one from the Alexandria database"}, "ground_state": {"method": "r²SCAN", "program": "dft", "energy_above_hull_meV_per_atom": 162}, "notes_on_the_results": {"notes": ["By their coarse meshes of k-points, the list's energies can be several meV off.", "Spins are opposed in all of the Fe–V1 pairs at 2.62 Å and in none at 2.67 Å. The spins form alternating (010) layers, 1.8 Å apart.", "This is the lowest state found from 47 collinear starts. The list's distances and energies, per V or Fe atom, are from rougher runs with fewer k-points, on the structure relaxed from parallel spins. With the two compared states relaxed and with the full k-points, this state lies 27 meV per V or Fe atom below the state that parallel spins led to. Some spins of a parallel start turned over by themselves, so there is no relaxed parallel state to compare with. The list leaves out further states, from −3.8 up."]}}